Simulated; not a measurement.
{"formula": "TiVMo2", "space_group": "F-43m", "property": "plasma frequency and Fermi velocity", "method": {"name": "r²SCAN", "program": "The DFT code and BoltzTraP2 26.3.1", "known_error": "In our tests on 28 metals, its plasma frequencies missed the measured ones by 13% in the median and were mostly too high, most of all in the magnets Fe and FeSn, at 1.7 and 2.6 times the measured."}, "notes": ["BoltzTraP2 interpolated the bands from 512 irreducible k-points. The sums over the Fermi surface are at 300 K, without spin–orbit coupling, averaged over magnetic domains. The plasma frequency is Drude's, unscreened. All electrons are taken to have one mean free path λ, which isn't calculated. Correlations that make electrons heavier are left out.", "These are the figures of the magnetic order that is given, and can change much with that order.", "The remaining notes are on the crystal's structure and ground state.", "r²SCAN can give a metal moments that are too large, or that the real one lacks, and can choose the wrong order."], "caution": "The crystal's structure or ground state is in some doubt; see the notes after the results.", "structure": {"cell": {"a": 6.257}, "sites": [["Ti", "4a", 0, 0, 0], ["V", "4c", 0.25, 0.25, 0.25], ["Mo", "4b", 0.5, 0.5, 0.5], ["Mo", "4d", 0.75, 0.75, 0.75]], "relaxed_in": "r²SCAN", "starting_structure": "a calculated one from the Open Quantum Materials Database"}, "values": {"plasma_frequency_eV": 4.39, "rms_fermi_velocity_1e5_m_per_s": 3.61, "resistivity_times_mean_free_path_1e-16_ohm_m2": 10.0}, "ground_state": {"method": "r²SCAN", "program": "dft", "energy_above_hull_meV_per_atom": 52, "magnetic_order": "antiferromagnetic"}, "notes_on_the_results": {"notes": ["On their own k-mesh, these sums have 0.87 states per eV and atom at the Fermi level.", "The remaining notes are on the crystal's structure and ground state.", "In its magnetic order, a distortion strains the crystal by up to 0.4%, which is averaged out in the structure that is given."]}, "run_times": {"this_property": ["r²SCAN single point with band energies, 5 runs (8 atoms, 1,728 k-points, spin-polarised): from 28 s (bands at 88 k-points) to 42 s (bands at 512 k-points) on 16 vCPUs (AMD EPYC), summing to 3.0 min.", "BoltzTraP2, band interpolation and Boltzmann transport, 3 runs (8 atoms, 14 bands): from 7 s (88 irreducible k-points) to 12 s (512 irreducible k-points) on 4 vCPUs (AMD EPYC), summing to 26 s.", "Together these used 51 vCPU-minutes."]}}